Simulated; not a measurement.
{"title": "Selective deposition: binding and first reactions of pyridine on bare W(110)", "notation": "A star marks what is bound to the surface. py is pyridine.", "series": [{"series": "Selective deposition: pyridine on each surface", "what_changes": "the surface"}, {"series": "Selective deposition: each inhibitor on bare W(110)", "what_changes": "the inhibitor"}], "method": {"slab": "The slab was cut from the bulk crystal, with 4 atomic layers. The lowest 2 are held at the bulk's places. For this record DFT relaxed all but the 32 held atoms of the slab's 64 (W₆₄), in a periodic cell of 10.95 by 10.95 Å at 109° (1.13 nm²) that is 25 Å high.", "dft": "Plane-wave PAW DFT, with a cutoff of 510 eV (around which the plane waves fade out), a 3×3 mesh of k-points centred on Γ, Gaussian smearing of 0.2 eV and a dipole correction. Each gas is one molecule in a box, at the same cutoff. Structures were converged on r²SCAN+rVV10's own forces, to 0.03 eV/Å unless a doubt says otherwise, by our optimiser, in which a learned potential only chooses the next point. Each energy is then a single point with a search for lower electronic states, magnetic ones included. The values in optB88-vdW, rev-vdW-DF2 and RPBE are such single points on r²SCAN+rVV10's structures, and not those methods' own minima or saddles. RPBE has no dispersion term, so can put a state that dispersion binds, as it does a large adsorbed molecule, far too high.", "search_for_poses": "Poses of the whole molecule were proposed by the learned potential PET-MAD-S 1.6.0 and another learned potential, from 240 starts and by brief heating. DFT relaxed 6 of the lowest. The bound state is the lowest that stayed whole, of those and of the reactions' own starts, and a lower one may exist.", "search_for_reactions": "The sorts of reaction were chosen by rule, from the molecule's groups and the face's sites. Each was searched with the potential PET-MAD (PET-MAD-S 1.6, learned from r²SCAN without spin), with D3(BJ) added, from many docked starts at a few sites of each kind and from the lowest poses, by climbing from half-made bonds and by driving them. DFT followed the likeliest paths of the likeliest sorts, going by their tops and by how firmly their products are held. A product is its own path's, and a lower one may lie at another site. A saddle has a negative curvature in DFT, and was followed down on both sides. No barrier was searched for between the gas, the bound state and a path's own start. A lower path, or another reaction altogether, may exist.", "warnings": "The optimiser's points go through the program's interface for dynamics, which can warn of a trajectory's energy whenever the search jumps to an unrelated structure. A real change of electronic state at a given structure shows against its single point, and is then listed as a doubt.", "states": "All of these are r²SCAN+rVV10's, unless a key names another method. An atom's number is its place in the cell, and a bonded neighbour is any atom within about 1.3 times the sum of the covalent radii, which at a saddle can be a mere contact. Energies count from the surface before the step, with any arriving gas far away. An imaginary wavenumber is from DFT's curvature along a direction that the optimiser's model gave, so its size is a lower limit. Where a molecule has no bound empty level, its LUMO is a state of its box. A d band's centre is taken from 10 eV below the Fermi level to 5 eV above. The dipole is the whole cell's, and is positive where its positive end is on top. Lists of vibrations hold the other atoms still, and so can give a smaller imaginary one. Positions are those of the molecule and the atoms that hold it, with the vacuum along +z."}, "known_errors": ["This method's transition states missed our check against measurements: r²SCAN+rVV10 put 18 of 19, mostly of small molecules on silicon and metals, lower against the gas than experiments do, and was off by 0.38 eV on average (76% of their mean size, or 3.7 decades in a rate at 250 °C), and rev-vdW-DF2 by 0.30 eV (59%). A second check judged r²SCAN+rVV10's mean errors by pass marks that we fixed beforehand. Its measurements are mostly of small molecules, and its desorptions mostly of weakly bound ones, near 200 K. The 55 free-energy barriers to desorption from metals were 22% off, mostly too high, which passes, but is no better than guessing one value for all (rev-vdW-DF2 was 30% off, mostly too low, and misses). Without Au and Ag r²SCAN+rVV10's error is 32%, which would miss. The 31 on bare oxides and graphite were 18% off, which passes (rev-vdW-DF2 was 29% off, and misses). The 20 prefactors of desorption were 1.5 decades off, mostly too high, which only just passes, but is no better than guessing one value for all. The 16 free-energy barriers to a first reaction on metals were 26% off, mostly too low, which misses (rev-vdW-DF2 was 26% off, mostly too low, and misses). The 14 free-energy barriers to a layer's decomposition on metals were 51% off, mostly too high, which misses, and is no better than guessing one value for all (rev-vdW-DF2 was 50% off, and misses). The worst was four times too high, in a perfect layer that left its fragments no free site, and 3 more layers gave no value. The 10 chances that a precursor reacts at a collision were 4.2 decades off, too high in 8, which misses, and is no better than guessing one value for all (rev-vdW-DF2 was 4.0 decades off, too high in 8, and misses). About half of those references are our estimates from the dose that saturates a face, whereas the calculation is for its best site. The 12 chances that H₂ or CH₄ reacts at a collision with a metal were 1.6 decades off, too high in 12, which passes (rev-vdW-DF2 was 1.0 decades off, too high in 10, and passes). The 43 full layers' densities were 27% off, which misses. On metals the outcome was right for 42 of 43 molecules that react on heating, and 18 of 27 that leave whole, which misses. Another 5 of its slowest cases hadn't ended. No rate was checked for a precursor of Mo, Ru or Hf, on a native oxide, or for any precursor on a layer.", "In r²SCAN+rVV10, 39 bound states moved by 0.02 eV on average (1% of the binding), and by 0.2 eV at most. The tops of 34 fastest reactions moved by 0.11 eV (11% of the barrier): four were lower by 0.1 to 0.5 eV, and three were higher, the worst by 0.8 and 1.2 eV. Once a slower reaction's top fell by 0.5 eV, which made it the fastest. Both searches share their potentials and their rules for sites, so they can miss the same path.", "Outside the rates, energies are electronic ones, extrapolated to no smearing, with no zero-point, thermal or entropy terms and no spin–orbit coupling. They hold for this slab and coverage, and the slab's size wasn't varied for this case.", "The face is one ideal slab, without steps, defects or impurities other than any that its description names, and it carries one such molecule in each cell.", "These are calculated steps on ideal slabs, and no forecast of whether or where a film grows, even where the methods agree. A rule that we built on such steps called 22 of 50 published cases of selective deposition rightly (44%), where always saying “no selectivity” gets 25."], "binding": {"value": {"quantity": "adsorption energy, which is negative where it binds. With its sign turned it's the barrier to desorption, if none lies in the way of adsorption", "eV": {"r²SCAN+rVV10": -3.34, "optB88-vdW": -2.62, "rev-vdW-DF2": -2.88, "RPBE": -1.32}, "agreement": "The slab's 3 methods with dispersion agree on the sign, and span 0.72 eV, or 22% of r²SCAN+rVV10's value. RPBE, without dispersion, has the same sign as r²SCAN+rVV10."}, "relaxed_poses_above_the_lowest_in_r²SCAN+rVV10_eV": "0.00, 0.06, 0.06, 0.21, 0.26, 0.48. These are the relaxations' own energies, before any search for a lower magnetic state.", "held_by": "1 bond between its N and the face's W and 9 bonds between its C and the face's W", "shortest_distances_Å": {"its N to the face's W": 2.08, "its C to the face's W": 2.19}, "its_most_stretched_bond": "N–C, by 6%", "states": {"the surface alone": {"bonded_neighbours_Å": {"W61": "10 W at 2.68 to 3.16", "W64": "10 W at 2.68 to 3.16"}, "bader_charges_e": {"W61": -0.06, "W64": -0.06}, "work_function_eV": 4.99, "d_band_centres_from_the_fermi_level_eV": {"W61": -0.2, "W64": -0.2}, "dipole_e_Å": 0.06}, "the free molecule": {"bonded_neighbours_Å": {"C66": "H72 1.08, C65 1.39, C67 1.39", "N68": "C67 1.33, C69 1.33"}, "bader_charges_e": {"C66": -0.02, "N68": -1.24}, "homo_lumo_gap_eV": {"r²SCAN+rVV10": 4.56}}, "the bound molecule": {"bonded_neighbours_Å": {"W61": "C66 2.19, C67 2.61, C65 2.63, 10 W at 2.72 to 3.24", "W64": "N68 2.08, C67 2.47, C69 2.55, 10 W at 2.74 to 3.21", "C66": "H72 1.08, C67 1.45, C65 1.46, W61 2.19", "N68": "C67 1.38, C69 1.41, W64 2.08"}, "bader_charges_e": {"W61": 0.33, "W64": 0.41, "C66": -0.23, "N68": -1.17, "sum over the atoms from the gas": -1.25}, "work_function_eV": 4.29, "dipole_e_Å": 0.49}}, "vibrations": {"method": "r²SCAN+rVV10, harmonic, with imaginary wavenumbers written as negative", "moving_atoms": "C5H5N", "zero_point_energy_less_the_reactants_eV": -0.09, "wavenumbers_per_cm": [3173, 3160, 3083, 3082, 2769, 1399, 1360, 1344, 1322, 1286, 1231, 1115, 1101, 1034, 968, 941, 902, 882, 867, 825, 741, 695, 624, 577, 569, 523, 496, 325, 289, 244, 192, 157, 109]}, "positions_Å": "W49 3.66 5.18 12.72; W52 4.60 2.56 12.65; W61 0.87 5.20 12.78; W64 1.81 2.56 12.75; C65 2.43 5.66 14.84; C66 1.11 5.06 14.95; C67 1.03 3.62 14.84; N68 2.14 2.80 14.79; C69 3.39 3.42 14.55; C70 3.60 4.83 14.89; H71 2.52 6.68 15.21; H72 0.34 5.57 15.52; H73 0.13 3.13 15.19; H74 4.23 2.75 14.83; H75 4.48 5.13 15.44"}, "reactions": [{"sort": "scission of one of its C–H bonds", "equation": "pyridine → C₅H₄N* + H*, by C–H scission", "reacting_bonds": {"where_the_path's_search_began": "at a C bonded to one C, one H and one N, over one W atom", "bonds_to_break": ["C69–H74"], "pairs_that_the_search_drew_together": ["H74–W52", "C69–W52"]}, "outcome": "One saddle was found on the path.", "values": [{"quantity": "barrier, from the bound molecule to the highest saddle", "eV": {"r²SCAN+rVV10": 0.79, "optB88-vdW": 0.75, "rev-vdW-DF2": 0.72, "RPBE": 0.76}, "agreement": "The slab's 3 methods with dispersion span 0.07 eV, or 9% of r²SCAN+rVV10's value."}, {"quantity": "energy of the highest saddle, from the reactants apart", "eV": {"r²SCAN+rVV10": -2.56, "optB88-vdW": -1.87, "rev-vdW-DF2": -2.16, "RPBE": -0.56}, "agreement": "The slab's 3 methods with dispersion agree on the sign, and span 0.69 eV, or 27% of r²SCAN+rVV10's value. RPBE, without dispersion, has the same sign as r²SCAN+rVV10."}, {"quantity": "reaction energy with all the products on the surface, from the reactants apart", "eV": {"r²SCAN+rVV10": -3.61, "optB88-vdW": -2.83, "rev-vdW-DF2": -3.11, "RPBE": -1.51}, "agreement": "The slab's 3 methods with dispersion agree on the sign, and span 0.78 eV, or 22% of r²SCAN+rVV10's value. RPBE, without dispersion, has the same sign as r²SCAN+rVV10."}], "states": [{"state": "the path's start", "is": "a minimum", "energy_eV": -3.34, "lengths_Å": {"C69–H74": 1.12, "H74–W52": 2.22, "C69–W52": 2.41}, "bonded_neighbours_Å": {"W52": "C69 2.41, 10 W at 2.68 to 3.18", "C69": "H74 1.12, N68 1.42, C70 1.46, W52 2.41, W64 2.55, W49 2.55", "H74": "C69 1.12"}, "bader_charges_e": {"W52": 0.12, "C69": 0.06, "H74": 0.03, "sum over the atoms from the gas": -1.25}, "work_function_eV": 4.29, "dipole_e_Å": 0.49, "other_bonds_since_the_reactants": "W49–C65, W49–C69, W49–C70, W61–C65, W61–C66, W61–C67, W64–C67, W64–N68 and 1 more formed"}, {"state": "the saddle", "is": "a saddle", "energy_eV": -2.56, "lengths_Å": {"C69–H74": 1.65, "H74–W52": 1.82, "C69–W52": 2.16}, "imaginary_wavenumber_per_cm": 1104, "bonded_neighbours_Å": {"W52": "H74 1.82, C69 2.16, 10 W at 2.67 to 3.19", "C69": "N68 1.40, C70 1.46, W52 2.16, W64 2.48, W49 2.52", "H74": "W52 1.82"}, "bader_charges_e": {"W52": 0.33, "C69": -0.01, "H74": -0.13, "sum over the atoms from the gas": -1.43}, "work_function_eV": 4.33, "dipole_e_Å": 0.47, "other_bonds_since_the_reactants": "W49–C65, W49–C69, W49–C70, W61–C66, W61–C67, W64–C67, W64–N68 and W64–C69 formed"}, {"state": "the path's end", "is": "a minimum", "energy_eV": -3.61, "lengths_Å": {"C69–H74": 2.69, "H74–W52": 2.01, "C69–W52": 2.13}, "bonded_neighbours_Å": {"W52": "H74 2.01, C69 2.13, 10 W at 2.68 to 3.23", "C69": "N68 1.41, C70 1.46, W52 2.13, W49 2.47, W64 2.54", "H74": "W51 1.91, W52 2.01, W63 2.06"}, "bader_charges_e": {"W52": 0.49, "C69": -0.09, "H74": -0.48, "sum over the atoms from the gas": -1.91}, "work_function_eV": 4.42, "dipole_e_Å": 0.41, "other_bonds_since_the_reactants": "W49–C65, W49–C69, W49–C70, W51–H74, W61–C66, W61–C67, W63–H74, W64–C67 and 2 more formed"}], "vibrations_at_its_top": {"method": "r²SCAN+rVV10, harmonic, with imaginary wavenumbers written as negative", "moving_atoms": "C5H5N", "zero_point_energy_less_the_reactants_eV": -0.25, "wavenumbers_per_cm": [3174, 3153, 3119, 3106, 1693, 1400, 1371, 1331, 1302, 1243, 1134, 1110, 1002, 987, 919, 897, 855, 845, 730, 692, 646, 589, 576, 515, 507, 472, 397, 291, 237, 208, 153, 111, -1104]}, "positions_Å": {"the saddle": "W49 3.66 5.18 12.69; W52 4.61 2.54 12.70; W61 0.88 5.19 12.80; W64 1.79 2.55 12.70; C65 2.58 5.51 14.97; C66 1.24 4.94 14.99; C67 1.13 3.51 14.86; N68 2.24 2.70 14.70; C69 3.46 3.31 14.36; C70 3.72 4.66 14.86; H71 2.70 6.51 15.37; H72 0.47 5.47 15.54; H73 0.25 3.01 15.26; H74 4.48 2.01 14.43; H75 4.66 4.91 15.32", "the path's end": "W49 3.65 5.19 12.68; W51 5.48 0.00 12.66; W52 4.62 2.58 12.77; W61 0.87 5.21 12.80; W63 2.72 -0.02 12.64; W64 1.77 2.57 12.71; C65 2.54 5.62 14.90; C66 1.21 5.02 14.98; C67 1.14 3.58 14.87; N68 2.27 2.79 14.69; C69 3.50 3.40 14.38; C70 3.70 4.77 14.84; H71 2.64 6.63 15.30; H72 0.45 5.53 15.55; H73 0.27 3.07 15.28; H74 4.20 0.88 13.76; H75 4.63 5.08 15.29"}}], "rates": {"about": "Rates are by transition-state theory, from each named method's energies on r²SCAN+rVV10's structures, with a value for each temperature. The spread is the range of the methods' logarithms. rev-vdW-DF2 and optB88-vdW are close kin, so their agreement shows little. Gases are ideal, with their translation, rigid rotation, symmetry number and spin. Calculated vibrations are r²SCAN+rVV10's harmonic ones, of the whole molecule and of the surface's light atoms that it engages. A small imaginary one counts as real, and any under 50 cm⁻¹ is raised to that. Every site is taken to cover 0.2 nm², to match the calculated one, to ignore its neighbours and to trap each molecule that strikes it while it's empty. Desorption follows from that by detailed balance. “At once” marks a constant over kT/h, about 10¹³ s⁻¹, where this theory fails and no spread is given. A reaction's rate is how fast an unreacted site is converted for good, if that were its only reaction. A product can fall back until its by-product leaves, or until a further step uses it up, which is assumed to take a second. Only the time that a site spends unreacted is counted, so a rate can exceed that step's. An H atom that splits off an arriving molecule on a metal is assumed not to return. The rate includes the wait for a molecule, so it can't exceed the collisions, and methods that all reach that limit may still differ on the barrier. Tunnelling, other conformers and a weakly bound molecule's free gliding are left out, so the spread isn't the whole error. These are single steps on an ideal face, and not rates of growth.", "celsius": [150, 250, 350, 450], "gas_pressure_Pa": 10, "log10_collisions_with_a_site_per_second": [4.5, 4.4, 4.4, 4.3], "the_whole_molecule": {"vibrations": "calculated", "entropy_of_adsorption_J_per_mol_K_at_250_C_and_1_bar": -197, "desorption": {"log10_prefactor_per_second_at_250_C": 18.5, "arrhenius_activation_energy_eV_at_250_C": {"r²SCAN+rVV10": 3.36, "rev-vdW-DF2": 2.9, "optB88-vdW": 2.64}, "log10_rate_constant_per_second": {"r²SCAN+rVV10": [-21.6, -13.9, -8.7, -5.0], "rev-vdW-DF2": [-16.1, -9.5, -5.0, -1.8], "optB88-vdW": [-12.9, -6.9, -2.9, 0.0], "spread": [8.7, 7.0, 5.8, 5.0]}}, "log10_share_of_sites_taken_if_it_did_not_react": {"r²SCAN+rVV10": [0.0, 0.0, 0.0, 0.0], "rev-vdW-DF2": [0.0, 0.0, 0.0, 0.0], "optB88-vdW": [0.0, 0.0, 0.0, 0.0], "spread": [0.0, 0.0, 0.0, 0.0]}}, "reactions": [{"equation": "pyridine → C₅H₄N* + H*, by C–H scission", "note": "By r²SCAN+rVV10 at 250 °C its H could return within a second, so its rate holds only if that H is carried off.", "vibrations": "calculated", "over_its_transition_state_from_the_bound_molecule": {"log10_prefactor_per_second_at_250_C": 13.5, "arrhenius_activation_energy_eV_at_250_C": {"r²SCAN+rVV10": 0.67, "rev-vdW-DF2": 0.61, "optB88-vdW": 0.64}, "log10_rate_constant_per_second": {"r²SCAN+rVV10": [5.5, 7.0, 8.1, 8.9], "rev-vdW-DF2": [6.3, 7.6, 8.6, 9.3], "optB88-vdW": [6.0, 7.4, 8.4, 9.1], "spread": [0.8, 0.6, 0.5, 0.4]}}, "log10_reverse_rate_constant_per_second": {"r²SCAN+rVV10": [1.1, 3.5, 5.1, 6.3], "rev-vdW-DF2": [2.4, 4.6, 6.0, 7.1], "optB88-vdW": [2.2, 4.4, 5.9, 7.0], "spread": [1.3, 1.1, 0.9, 0.8]}, "log10_chance_that_a_colliding_molecule_reacts_before_it_leaves": {"r²SCAN+rVV10": [0.0, 0.0, 0.0, 0.0], "rev-vdW-DF2": [0.0, 0.0, 0.0, 0.0], "optB88-vdW": [0.0, 0.0, 0.0, 0.0], "spread": [0.0, 0.0, 0.0, 0.0]}, "log10_rate_per_site_per_second": {"r²SCAN+rVV10": [4.4, 4.4, 4.4, 4.3], "rev-vdW-DF2": [4.5, 4.4, 4.4, 4.3], "optB88-vdW": [4.4, 4.4, 4.4, 4.3], "spread": [0.1, 0.0, 0.0, 0.0]}}]}, "run_times": ["placing of the adsorbate's starts, by geometry alone: 2 s on 4 vCPUs (AMD EPYC).", "relaxations with a learned potential, and not DFT, 2 runs (75 atoms): 2 to 26 s each on one shared H100.", "anneals by molecular dynamics, and relaxations with a learned potential, and not DFT, 2 runs (75 atoms): 27 to 53 s each on one shared H100.", "search for poses with the learned potential PET-MAD-S 1.6.0 and D3 (75 atoms): 755 s on 16 vCPUs (AMD EPYC).", "r²SCAN+rVV10 relaxation, with the learned potential PET-MAD choosing the steps, 7 runs (64 to 75 atoms): 85 to 243 s each on 16 vCPUs (AMD EPYC).", "r²SCAN+rVV10 single point, with a search for lower electronic states, 5 runs (64 to 75 atoms): 433 to 524 s each on 16 vCPUs (AMD EPYC).", "r²SCAN+rVV10 relaxation of a molecule in the DFT code, with the learned potential PET-MAD choosing the steps (11 atoms): 20 s on 8 vCPUs (AMD EPYC).", "r²SCAN+rVV10 single point of a molecule in the DFT code, with a search for lower electronic states (11 atoms): 25 s on 8 vCPUs (AMD EPYC).", "search for the step's paths with the learned potential PET-MAD and D3(BJ) (75 atoms): 1,764 s on 16 vCPUs (AMD EPYC).", "r²SCAN+rVV10 search for saddles and their ends in the DFT code, with the learned potential PET-MAD choosing the steps (75 atoms): 2,179 s on 16 vCPUs (AMD EPYC).", "rev-vdW-DF2 single point of a molecule in the DFT code, with a search for lower electronic states (11 atoms): 17 s on 8 vCPUs (AMD EPYC).", "optB88-vdW single point of a molecule in the DFT code, with a search for lower electronic states (11 atoms): 18 s on 8 vCPUs (AMD EPYC).", "RPBE single point of a molecule in the DFT code, with a search for lower electronic states (11 atoms): 9 s on 8 vCPUs (AMD EPYC).", "rev-vdW-DF2 single point, with a search for lower electronic states, 2 runs (64 to 75 atoms): 232 to 237 s each on 16 vCPUs (AMD EPYC).", "optB88-vdW single point, with a search for lower electronic states, 2 runs (64 to 75 atoms): 236 to 252 s each on 16 vCPUs (AMD EPYC).", "RPBE single point, with a search for lower electronic states, 2 runs (64 to 75 atoms): 224 to 229 s each on 16 vCPUs (AMD EPYC).", "rev-vdW-DF2 single points on 3 structures in the DFT code, with a search for lower electronic states (75 atoms): 752 s on 16 vCPUs (AMD EPYC).", "optB88-vdW single points on 3 structures in the DFT code, with a search for lower electronic states (75 atoms): 944 s on 16 vCPUs (AMD EPYC).", "RPBE single points on 3 structures in the DFT code, with a search for lower electronic states (75 atoms): 756 s on 16 vCPUs (AMD EPYC).", "r²SCAN+rVV10 force constants by finite differences in the DFT code, 3 runs (75 atoms): 2,299 to 2,357 s each on 16 vCPUs (AMD EPYC).", "r²SCAN+rVV10 force constants by finite differences in the DFT code (11 atoms): 216 s on 8 vCPUs (AMD EPYC)."]}